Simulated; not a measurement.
{"subject": "A step of wet etching: the Si–Sn bond of SiH₃–SnH₃, attacked in water by water, with 3 further water molecules", "context": "The cluster is a free molecule that stands for one site of SiGeSn, with no lattice to hold it. The etchant is met in rinses and every aqueous bath. Clusters and etchants are crossed systematically, so this needn't be a workable etch, and one step's rate isn't a film's etch rate.", "cluster_smiles": "[SiH3:1][SnH3:2]", "etchant_smiles": "[OH2:3]", "numbered_atoms": "1 is the centre, 2 leaves it, and 3 or an atom like it attacks. Protons on N, O, S and halogens are free to move, so the names are of the starting forms.", "total_charge": 0, "method": {"search": "A learned potential (OrbMol-v2), with a correction for the solvent that we fitted to DFT, searched at random for the complexes, intermediates and saddles, with protons passing directly or by way of the other molecules. It kept only paths on which the named etchant breaks the named bond, though a water may bind the centre too, and which leave the cluster's other bonds whole. So an attack by another of the molecules, on another bond or on a capping group may be faster. Most of that search ran on a quicker network that we taught to copy the potential, which then refined the lowest. All structures are closed shells, so no path by way of radicals, or of the solid's own electrons and holes, was searched.", "structures_and_vibrations": "B3LYP-D4 in PySCF, in a C-PCM continuum of water with SMD's radii (but at least 2 Å for metals), then converged the lowest candidates, followed each saddle downhill to both its ends by relaxations in short steps, and gave the vibrations, by differences of its forces. Its basis is def2-SVP on H to F, and def2-TZVP on heavier atoms without the main groups' f functions, with diffuse functions on N, chalcogens and halogens. Every structure, vibration and energy here is from DFT or beyond. ", "energies": "Final energies are single points by PySCF, in the def2-TZVPD basis with density fitting, in SMD's continuum of water at 25 °C, with SMD18's radii for Br and I and at least 2 Å for each metal. Elements past Kr have def2's scalar-relativistic core potentials, and there is no other relativity, no spin–orbit coupling and no counterpoise correction. The second continuum is C-PCM, with 1.2 times the van der Waals radii (1.32 Å for H, and at least 2.4 Å for metals) and no surface tensions. The values in a vacuum are on the same structures. There most ions with two or more negative charges don't bind their last electrons, which only the basis holds in. CCSD(T) is a composite estimate of its basis limit in a vacuum, with ωB97M-V's solvation energy added: Hartree–Fock in quadruple zeta, MP2's correlation extrapolated from triple and quadruple zeta (both by PySCF), and Psi4's DLPNO-CCSD(T) less its local MP2 in triple zeta, with its normal cut-offs, but for a tight one on pairs and looser ones on triples. The bases are jun-cc-pV(n+d)Z for H, B to F and Al to Cl, cc-pwCVnZ for the d block, and aug-cc-pwCVnZ less its highest diffuse shell for the heavier p block, with core potentials from Cu on. The d block's outer cores and the heavier p block's d shells are correlated, and other cores are frozen. On 14 small reactions of ours, the local approximation was 0.014 eV (0.6% of their mean size) from canonical CCSD(T) on average, and at most 0.04 eV (3%), and bound every complex a little too weakly.", "charges_and_bond_orders": "Charges, Wiberg's bond orders (both in intrinsic atomic orbitals) and frontier levels are ωB97M-V's in SMD. Atoms are numbered by their lines in that point's own structure, and angles are in degrees.", "free_energies": "A free energy adds to each method's energy the zero-point and thermal terms of a rigid rotor and harmonic oscillator, with Grimme's free-rotor entropy for soft modes, at 1 mol/L. Each state is the lowest arrangement that was found for it, with no symmetry number or entropy of conformers, so values are for one bond. Changes of conformer and of hydrogen bonds, the moves of protons away from an intermediate's centre or within the reactants' and products' complexes, and a metal's uptake of water are all taken to be fast.", "barriers_and_rates": "The barrier is the largest rise in free energy along the path, from the separate reactants, their complex, or any intermediate that is reached before that rise's top. B3LYP-D4, with estimated thermal terms, judges which minima off the path are so reached. But where such a minimum seemed deep enough to raise the barrier, and its way in lay within about 30 kJ/mol of that top, ωB97M-V at 25 °C settles it for all methods. Every method's barrier is along the path that is lowest by ωB97M-V, which needn't be its own lowest. Rates are Eyring's, with no tunnelling or recrossing. The continuum is that of pure water at 25 °C at every temperature, which is a rough stand-in for a hot or concentrated bath, and its own entropy is counted in the energy. Bringing molecules together costs a gas's entropy here, so a barrier from the separate reactants probably grows too fast with temperature, by roughly 15 kJ/mol in 100 K, and these rates give no reliable activation energy."}, "known_errors": "These calculations missed their check against measurements, in every method. On 31 measured rates of molecules in water, ωB97M-V's barriers are 13 kJ/mol (17%) off on average, which is over a hundredfold in rate. It orders 49 of 53 clearly different pairs of molecules' rates rightly, but its differences are about as far off as the measured ones are large. Against 19 etch rates of Si, Ge and their compounds, each taken as one site's barrier, it's 27 kJ/mol (30%) off, and orders only 16 of 21 clear pairs rightly, so it doesn't predict selectivities. Its 22 activation energies are 30 kJ/mol (51%) too low on average. No molecule tested an oxidation, fluoride's attack on Si, or any bond of Si or Ge but Si–O, and nothing tested HfO₂, ZrO₂, a low-k film or any III–V compound but AlN. In our own tests, three new searches in place of the one, with an earlier and less thorough way of following them up, moved 102 barriers by 4 kJ/mol (6%) on average, 13 of them by over 10, and by at most 26. Converging and vibrating the structures again in a triple-zeta basis on every atom moved 21 smaller cases' barriers by 1.2 kJ/mol (1.4%) on average, and by at most 4. The forces leave out the grid's response. Adding it, on a finer grid, moved 34 structures' free energies by 0.3 kJ/mol on average (0.4% of a typical barrier), and by at most 3.", "separate_reactants": {"about": "The zero of every level is the cluster alone at 1 mol/L, and the etchant together with its waters at 13.8 mol/L, which is pure water's 55.3 shared among such clusters, each in the continuum.", "cluster": {"centre": "Si1", "centre's_charge": 0.31, "centre's_neighbours": [{"atoms": "Si1–Sn2", "group": "SnH₃, which leaves", "length_ang": 2.578, "bond_order": 0.99, "charge": 0.55}, {"atoms": "Si1–H3", "group": "H", "length_ang": 1.486, "bond_order": 0.97, "charge": -0.13, "angle_from_the_leaving_atom": 110}, {"atoms": "Si1–H4", "group": "H", "length_ang": 1.486, "bond_order": 0.97, "charge": -0.13, "angle_from_the_leaving_atom": 110}, {"atoms": "Si1–H5", "group": "H", "length_ang": 1.486, "bond_order": 0.97, "charge": -0.13, "angle_from_the_leaving_atom": 110}], "highest_filled_eV": -9.664, "lowest_empty_eV": 0.976}, "etchant_with_its_waters": {"molecules": "4 H₂O", "highest_filled_eV": -11.552}}, "mechanism": "direct: no adduct of the new group was found to lie on the path", "lowest_path_found": [{"point": "the reactants' complex", "molecules": "SiSnH₆ + 4 H₂O", "free_energy_at_25_C_kJ_per_mol": {"ωB97M-V": 21.4, "PBE0-D3(BJ)": 18.6, "r²SCAN-D4": 21.0, "LC-ωPBE-D3(BJ)": 20.2, "CCSD(T)": 22.9, "ωB97M-V in C-PCM": 33.7}, "energy_without_thermal_terms_by_ωB97M-V_kJ_per_mol": -18.9, "centre": "Si1", "centre's_charge": 0.31, "centre's_neighbours": [{"atoms": "Si1–Sn2", "group": "SnH₃, which leaves", "length_ang": 2.582, "bond_order": 0.98, "charge": 0.53}, {"atoms": "Si1–H7", "group": "H", "length_ang": 1.485, "bond_order": 0.97, "charge": -0.13, "angle_from_the_leaving_atom": 111}, {"atoms": "Si1–H8", "group": "H", "length_ang": 1.485, "bond_order": 0.96, "charge": -0.13, "angle_from_the_leaving_atom": 111}, {"atoms": "Si1–H9", "group": "H", "length_ang": 1.487, "bond_order": 0.97, "charge": -0.12, "angle_from_the_leaving_atom": 110}], "imaginary_modes_counted_as_real_per_cm": ["12i"]}, {"point": "saddle 1", "what": "Between the two ends of its descents, Si1–O5 forms, Si1–Sn2 breaks and H18 moves from O5 to O4.", "unstable_mode_per_cm": "490i", "that_mode_mostly_changes": ["O4–H18", "O5–H18"], "free_energy_at_25_C_kJ_per_mol": {"ωB97M-V": 76.5, "PBE0-D3(BJ)": 73.8, "r²SCAN-D4": 67.0, "LC-ωPBE-D3(BJ)": 92.0, "CCSD(T)": 84.9, "ωB97M-V in C-PCM": 77.9}, "energy_without_thermal_terms_by_ωB97M-V_kJ_per_mol": 50.6, "centre": "Si1", "centre's_charge": 0.91, "centre's_neighbours": [{"atoms": "Si1–Sn2", "group": "SnH₃, which leaves", "length_ang": 3.405, "bond_order": 0.27, "charge": -0.13}, {"atoms": "Si1–O5", "group": "OH₂", "length_ang": 1.738, "bond_order": 0.56, "charge": -0.78, "hydrogen_bonds_accepted": 0, "angle_from_the_leaving_atom": 178}, {"atoms": "Si1–H7", "group": "H", "length_ang": 1.472, "bond_order": 0.93, "charge": -0.16, "angle_from_the_leaving_atom": 77}, {"atoms": "Si1–H8", "group": "H", "length_ang": 1.474, "bond_order": 0.92, "charge": -0.17, "angle_from_the_leaving_atom": 77}, {"atoms": "Si1–H9", "group": "H", "length_ang": 1.471, "bond_order": 0.94, "charge": -0.15, "angle_from_the_leaving_atom": 78}], "other_changing_bonds": [{"atoms": "O4–H18", "length_ang": 1.243, "bond_order": 0.38}, {"atoms": "O5–H18", "length_ang": 1.173, "bond_order": 0.45}], "other_imaginary_modes_counted_as_real_per_cm": ["59i"]}, {"point": "intermediate 1", "what": "an intermediate with the bond broken and a new group on the centre", "molecules": "SiH₄O + SnH₃⁻ + H₃O⁺ + 2 H₂O", "free_energy_at_25_C_kJ_per_mol": {"ωB97M-V": 60.6, "PBE0-D3(BJ)": 52.6, "r²SCAN-D4": 42.0, "LC-ωPBE-D3(BJ)": 81.4, "CCSD(T)": 68.8, "ωB97M-V in C-PCM": 66.0}, "energy_without_thermal_terms_by_ωB97M-V_kJ_per_mol": 22.6, "centre": "Si1", "centre's_charge": 1.04, "centre's_neighbours": [{"atoms": "Si1–Sn2", "group": "SnH₃, which leaves", "length_ang": 5.296, "bond_order": 0, "charge": -0.06}, {"atoms": "Si1–O5", "group": "OH", "length_ang": 1.668, "bond_order": 0.72, "charge": -0.86, "hydrogen_bonds_accepted": 1, "angle_from_the_leaving_atom": 34}, {"atoms": "Si1–H7", "group": "H", "length_ang": 1.479, "bond_order": 0.94, "charge": -0.16, "angle_from_the_leaving_atom": 139}, {"atoms": "Si1–H8", "group": "H", "length_ang": 1.483, "bond_order": 0.91, "charge": -0.18, "angle_from_the_leaving_atom": 86}, {"atoms": "Si1–H9", "group": "H", "length_ang": 1.483, "bond_order": 0.91, "charge": -0.18, "angle_from_the_leaving_atom": 98}], "imaginary_modes_counted_as_real_per_cm": ["18i"]}, {"point": "saddle 2", "what": "Between the two ends of its descents, H15 moves from O4 to Sn2 and H16 moves from O3 to O4.", "unstable_mode_per_cm": "1304i", "that_mode_mostly_changes": ["O4–H15", "Sn2–H15"], "free_energy_at_25_C_kJ_per_mol": {"ωB97M-V": 70.3, "PBE0-D3(BJ)": 67.4, "r²SCAN-D4": 55.5, "LC-ωPBE-D3(BJ)": 80.5, "CCSD(T)": 80.3, "ωB97M-V in C-PCM": 70.5}, "energy_without_thermal_terms_by_ωB97M-V_kJ_per_mol": 46.0, "centre": "Si1", "centre's_charge": 1.03, "centre's_neighbours": [{"atoms": "Si1–Sn2", "group": "SnH₃, which leaves", "length_ang": 4.344, "bond_order": 0, "charge": 0.12}, {"atoms": "Si1–O5", "group": "OH", "length_ang": 1.658, "bond_order": 0.75, "charge": -0.91, "hydrogen_bonds_accepted": 1, "angle_from_the_leaving_atom": 71}, {"atoms": "Si1–H7", "group": "H", "length_ang": 1.483, "bond_order": 0.91, "charge": -0.19, "angle_from_the_leaving_atom": 60}, {"atoms": "Si1–H8", "group": "H", "length_ang": 1.483, "bond_order": 0.92, "charge": -0.17, "angle_from_the_leaving_atom": 166}, {"atoms": "Si1–H9", "group": "H", "length_ang": 1.483, "bond_order": 0.92, "charge": -0.17, "angle_from_the_leaving_atom": 83}], "other_changing_bonds": [{"atoms": "Sn2–H15", "length_ang": 2.002, "bond_order": 0.56}, {"atoms": "O3–H16", "length_ang": 1.573, "bond_order": 0.17}, {"atoms": "O4–H15", "length_ang": 1.248, "bond_order": 0.37}, {"atoms": "O4–H16", "length_ang": 1.022, "bond_order": 0.67}]}, {"point": "the products' complex", "molecules": "SiH₄O + SnH₄ + 3 H₂O", "free_energy_at_25_C_kJ_per_mol": {"ωB97M-V": -34.7, "PBE0-D3(BJ)": -19.9, "r²SCAN-D4": -30.0, "LC-ωPBE-D3(BJ)": -29.7, "CCSD(T)": -28.2, "ωB97M-V in C-PCM": -29.5}, "energy_without_thermal_terms_by_ωB97M-V_kJ_per_mol": -64.8, "centre": "Si1", "centre's_charge": 1.03, "centre's_neighbours": [{"atoms": "Si1–Sn2", "group": "SnH₄, which leaves", "length_ang": 4.414, "bond_order": 0, "charge": 0.62}, {"atoms": "Si1–O3", "group": "OH", "length_ang": 1.654, "bond_order": 0.76, "charge": -0.91, "hydrogen_bonds_accepted": 1}, {"atoms": "Si1–H7", "group": "H", "length_ang": 1.486, "bond_order": 0.91, "charge": -0.18}, {"atoms": "Si1–H8", "group": "H", "length_ang": 1.484, "bond_order": 0.91, "charge": -0.19}, {"atoms": "Si1–H9", "group": "H", "length_ang": 1.481, "bond_order": 0.93, "charge": -0.17}], "imaginary_modes_counted_as_real_per_cm": ["5i"]}], "barrier": {"at_25_C_kJ_per_mol": {"ωB97M-V": 76.5, "PBE0-D3(BJ)": 73.8, "r²SCAN-D4": 67.0, "LC-ωPBE-D3(BJ)": 92.0, "CCSD(T)": 84.9, "ωB97M-V in C-PCM": 77.9}, "range_over_the_methods_kJ_per_mol": 25.0, "that_range_as_percent_of_ωB97M-V's_barrier": 33, "by_ωB97M-V_it_runs": "from the separate reactants to saddle 1", "its_parts_by_ωB97M-V_kJ_per_mol": {"energy_in_a_vacuum": 207.5, "the_continuum": -156.9, "zero_point_energy": -6.7, "thermal_enthalpy": 1.9, "minus_T_times_entropy": 30.6}, "the_same_rise_by_the_structures'_B3LYP-D4_kJ_per_mol": 74.9}, "rates": [{"celsius": 25, "barrier_by_ωB97M-V_kJ_per_mol": 76.5, "log10_of_the_rate_per_second_in_pure_water": {"ωB97M-V": -0.6, "PBE0-D3(BJ)": -0.1, "r²SCAN-D4": 1.1, "LC-ωPBE-D3(BJ)": -3.3, "CCSD(T)": -2.1, "ωB97M-V in C-PCM": -0.9}}, {"celsius": 80, "barrier_by_ωB97M-V_kJ_per_mol": 83.4, "log10_of_the_rate_per_second_in_pure_water": {"ωB97M-V": 0.5, "PBE0-D3(BJ)": 0.9, "r²SCAN-D4": 1.9, "LC-ωPBE-D3(BJ)": -1.8, "CCSD(T)": -0.7, "ωB97M-V in C-PCM": 0.3}}, {"celsius": 160, "barrier_by_ωB97M-V_kJ_per_mol": 93.7, "log10_of_the_rate_per_second_in_pure_water": {"ωB97M-V": 1.7, "PBE0-D3(BJ)": 2.0, "r²SCAN-D4": 2.8, "LC-ωPBE-D3(BJ)": -0.2, "CCSD(T)": 0.6, "ωB97M-V in C-PCM": 1.5}}], "net_reaction": {"about": "That bond's reaction with the neutral reagent, between separate molecules in the continuum with no explicit water, each at 1 mol/L but for water, which is pure. Against eight measured equilibria, ωB97M-V's net reactions are 28 kJ/mol (109%) too favourable for the four in which HF replaces a borate's OH, and 6 (47%) off on average for the rest.", "smiles": "O + [SiH3][SnH3] >> O[SiH3] + [SnH4]", "free_energy_at_25_C_kJ_per_mol": {"ωB97M-V": -59.1, "PBE0-D3(BJ)": -42.0, "r²SCAN-D4": -54.1, "LC-ωPBE-D3(BJ)": -51.2, "CCSD(T)": -53.8, "ωB97M-V in C-PCM": -63.1}, "energy_without_thermal_terms_by_ωB97M-V_kJ_per_mol": -43.3}, "starts_in_the_search": 9195, "series": ["MH₃–M′H₃, in which what changes is the elements M and M′", "SiH₃–SnH₃ with each etchant"], "structures_ang": {"the separate cluster": ["Si -0.126 -1.094 -0.735", "Sn 0.119 1.036 0.696", "H -1.520 -1.230 -1.232", "H 0.788 -1.042 -1.906", "H 0.206 -2.301 0.067", "H -0.261 2.438 -0.220", "H 1.726 1.204 1.277", "H -0.932 0.989 2.053"], "the reactants' complex": ["Si -1.946 0.889 0.329", "Sn -0.301 2.600 -0.688", "O 1.532 -0.765 -1.617", "O -0.224 -2.686 -0.716", "O 0.388 -2.012 1.883", "O 2.093 -0.061 0.981", "H -1.475 0.438 1.663", "H -2.077 -0.298 -0.554", "H -3.290 1.503 0.489", "H 1.062 2.835 0.332", "H 0.277 2.073 -2.218", "H -1.053 4.128 -0.913", "H 1.042 -0.056 -2.061", "H 0.853 -1.448 -1.390", "H -1.138 -2.417 -0.897", "H -0.089 -2.489 0.245", "H -0.367 -1.604 2.334", "H 0.985 -1.257 1.652", "H 1.930 -0.223 0.017", "H 1.800 0.852 1.130"], "saddle 1": ["Si -1.129 -0.428 0.497", "Sn -4.005 -2.166 1.048", "O 3.643 1.272 -0.995", "O 2.595 -0.058 1.007", "O 0.354 0.450 0.272", "O 1.027 1.951 -1.796", "H -2.140 0.638 0.584", "H -1.249 -1.281 -0.699", "H -0.820 -1.135 1.750", "H -4.122 -3.958 0.936", "H -4.969 -2.130 2.567", "H -5.470 -1.943 0.028", "H 4.160 2.057 -0.759", "H 2.798 1.615 -1.362", "H 2.799 -1.004 0.922", "H 3.119 0.419 0.286", "H 0.502 1.029 -0.535", "H 1.416 0.146 0.670", "H 0.738 1.643 -2.672", "H 0.755 2.882 -1.750"], "intermediate 1": ["Si 2.848 1.282 0.054", "Sn -2.189 1.641 -1.543", "O -2.019 -0.694 1.944", "O 0.210 -1.472 0.968", "O 1.276 0.797 0.334", "O -0.601 -2.266 -1.323", "H 3.689 0.395 0.886", "H 3.195 1.130 -1.380", "H 3.028 2.697 0.455", "H -2.644 1.006 0.097", "H -1.659 -0.016 -2.061", "H -0.510 2.010 -0.945", "H -2.293 -0.023 1.270", "H -1.937 -0.199 2.775", "H 0.698 -0.607 0.758", "H 0.115 -2.466 -1.947", "H -0.070 -1.853 0.052", "H 0.540 1.254 -0.162", "H -0.668 -1.185 1.428", "H -1.010 -1.431 -1.661"], "saddle 2": ["Si -0.188 -2.191 1.047", "Sn 0.184 2.136 1.166", "O 1.126 -0.705 -2.250", "O 2.473 1.009 -0.846", "O -0.678 -1.572 -0.412", "O -2.667 0.190 -0.517", "H 1.087 -1.564 1.471", "H 0.030 -3.648 0.877", "H -1.228 -1.950 2.076", "H -1.416 2.417 0.459", "H -0.338 1.141 2.518", "H 0.330 3.671 2.011", "H 2.728 1.747 -1.428", "H 0.460 -1.074 -1.615", "H 1.613 1.464 -0.065", "H 1.980 0.331 -1.431", "H -1.434 -0.918 -0.433", "H 1.648 -1.466 -2.549", "H -2.309 1.024 -0.149", "H -3.403 -0.042 0.072"], "the products' complex": ["Si -1.452 2.264 0.582", "Sn 1.165 0.124 -2.256", "O -1.159 0.726 1.114", "O 1.163 -0.067 2.123", "O -1.514 -1.695 -0.144", "O 1.021 -2.397 0.693", "H -1.775 3.167 1.718", "H -0.282 2.819 -0.143", "H -2.619 2.183 -0.326", "H -0.525 0.393 -2.267", "H 1.866 0.874 -3.628", "H 1.479 -1.559 -2.313", "H 1.846 0.783 -0.834", "H -0.286 0.499 1.549", "H 1.128 -0.280 3.068", "H 1.203 -0.942 1.658", "H -1.479 -0.795 0.257", "H -1.490 -1.534 -1.100", "H 1.599 -2.342 -0.085", "H 0.114 -2.223 0.337"]}, "run_times": ["search by a learned potential (OrbMol-v2) plus a model of solvation, 2 runs (12 to 20 atoms): 287 to 1,080 s each on 16 vCPUs (AMD EPYC, Intel Xeon).", "convergence of saddles, with the descents to their ends, by B3LYP-D4 in C-PCM water, in PySCF, 2 runs (20 atoms): 499 to 623 s each on 8 vCPUs (AMD EPYC).", "relaxation of the lowest candidates by B3LYP-D4 in C-PCM water, in PySCF, 3 runs (20 atoms): 191 to 256 s each on 8 vCPUs (AMD EPYC).", "vibrations by B3LYP-D4 in C-PCM water, in PySCF, 5 runs (20 atoms): 207 to 325 s each on 16 vCPUs (AMD EPYC, Intel Xeon).", "search by a learned potential (OrbMol-v2) plus a model of solvation, 4 runs (3 to 8 atoms): 10 to 18 s each on 4 vCPUs (AMD EPYC).", "relaxation of the lowest candidates by B3LYP-D4 in C-PCM water, in PySCF, 5 runs (3 to 12 atoms): 13 to 133 s each on 4 vCPUs (AMD EPYC).", "vibrations by B3LYP-D4 in C-PCM water, in PySCF, 5 runs (3 to 12 atoms): 7 to 235 s each on 4 vCPUs (AMD EPYC, Intel Xeon).", "def2-TZVPD single points in PySCF, in four functionals in SMD water, and in ωB97M-V also in C-PCM and a vacuum, 10 runs (3 to 20 atoms): 18 to 409 s each on 4 vCPUs (AMD EPYC, Intel Xeon)."]}